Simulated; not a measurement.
{"formula": "Li5RhO4", "space_group": "P2/m", "property": "band gap", "method": {"name": "HSE06, without phonons or spin–orbit coupling, but for the values that name the coupling", "program": "dft", "known_error": "In our tests on 13 compounds of Ru, Rh or Os without moments, to which it gave under 2.3 eV, HSE06's gap was always wider than the measured one, by 0.35 eV on average."}, "notes": ["If this gap lies between the filled and the empty d levels of Rh, excitations within that shell can absorb light far below it.", "Coordinates of k are in the reciprocal axes of the conventional cell."], "values": {"band_gap_eV": 3.34, "gap_type": "direct", "valence_top_at": "zone-boundary point k = (0.5, 0, −0.5)", "conduction_bottom_at": "zone-boundary point k = (0.5, 0, −0.5)", "least_direct_gap_eV": 3.34, "band_gap_with_spin_orbit_eV": 3.34}, "structure": {"cell": {"a": 4.956, "b": 3.153, "c": 5.341, "beta": 90.69}, "sites": [["Li", "1a", 0, 0, 0], ["Li", "2m", 0.3659, 0, 0.6766], ["Li", "2n", 0.3403, 0.5, 0.1562], ["Rh", "1f", 0, 0.5, 0.5], ["O", "2m", 0.2215, 0, 0.343], ["O", "2n", 0.2525, 0.5, 0.8205]], "relaxed_in": "r²SCAN", "starting_structure": "a calculated one from the Open Quantum Materials Database"}, "ground_state": {"method": "r²SCAN", "program": "dft", "energy_above_hull_meV_per_atom": 12, "band_gap_eV": 1.84, "magnetic_order": "none"}, "notes_on_the_results": {"notes": ["Spin–orbit coupling doesn't change the gap in r²SCAN on this structure, and so is taken not to change HSE06's."]}, "run_times": {"this_property": ["HSE06 single point with band energies (10 atoms, 128 k-points, bands at 1 k-point): 8 s on 16 vCPUs (Intel Xeon).", "r²SCAN+SOC single point with band energies (10 atoms, 120 k-points, with a search for the band edges over many further k-points): 8 s on 16 vCPUs (Intel Xeon).", "Together these used 4.3 vCPU-minutes.", "Of these, the runs added for a study of the band edges with spin–orbit coupling (methods run: r²SCAN+SOC) used 2.1 vCPU-minutes.", "A calculation may also rest on runs that weren't added for it."]}}